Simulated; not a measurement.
{"series": "GaN with 4 Mg on cation sites and 4 X on cation sites, in a cell of 48 formula units, as a film at 0% strain", "what_changes": "the element X", "about": "These values are gathered from the members' own records, and the series may have further members that aren't given here. A pair of members is compared in the methods that have both. The methods disagree on it if two put it in opposite orders, each by more than any stated margin, and it's otherwise too close to tell if one is within that margin. Signs are counted likewise. A percentage is null where the mean size is within the margin. Agreement between methods doesn't show that they're right.", "quantities": [{"quantity": "the wurtzite phase's gap, in eV", "methods_and_checks": ["DFT, from structures that the learned potential PET-MAD proposed. Each semilocal functional has its own relaxations, and any other method is a single point on those of r²SCAN+rVV10. A film is a bulk cell, strained from its own composition's stress-free wurtzite phase. The gap counts a defect's level. The nearest checks against measurements follow. The HSE06 gap, against AlScN, AlBN, AlYN and ZnMgO films: 12% off on 13 values (mark 10%); the changes are 39% off; 7 of 8 go the right way. This missed our marks."], "members": [{"member": "Ti", "r²SCAN+rVV10": 2.09, "r²SCAN": 2.1, "PBEsol": 1.8, "LDA": 1.76, "HSE06": 2.98}, {"member": "Zr", "r²SCAN+rVV10": 2.29, "r²SCAN": 2.29, "PBEsol": 1.82, "LDA": 2.02, "HSE06": 3.13}, {"member": "Hf", "r²SCAN+rVV10": 2.27, "r²SCAN": 2.27, "PBEsol": 1.8, "LDA": 2.01, "HSE06": 3.11}, {"member": "Si", "r²SCAN+rVV10": 2.25, "r²SCAN": 2.25, "PBEsol": 1.76, "LDA": 1.99, "HSE06": 3.15}], "agreement": {"margin": 0.03, "all methods": {"on_each_member's_sign": {"agree": 4, "disagree": 0}, "on_each_pair's_order": {"agree": 0, "disagree": 2, "too_close_to_tell": 4}}, "r²SCAN against r²SCAN+rVV10": {"on_each_member's_sign": {"agree": 4, "disagree": 0}, "on_each_pair's_order": {"agree": 4, "disagree": 0, "too_close_to_tell": 2}, "mean_difference": 0.0025, "mean_absolute_difference_as_percent_of_the_mean_size": 0.1, "mean_absolute_difference_in_changes_between_members_as_percent_of_their_mean_size": 4.8}, "PBEsol against r²SCAN+rVV10": {"on_each_member's_sign": {"agree": 4, "disagree": 0}, "on_each_pair's_order": {"agree": 1, "disagree": 1, "too_close_to_tell": 4}, "mean_difference": -0.43, "mean_absolute_difference_as_percent_of_the_mean_size": 19.3, "mean_absolute_difference_in_changes_between_members_as_percent_of_their_mean_size": 96.8}, "LDA against r²SCAN+rVV10": {"on_each_member's_sign": {"agree": 4, "disagree": 0}, "on_each_pair's_order": {"agree": 3, "disagree": 0, "too_close_to_tell": 3}, "mean_difference": -0.28, "mean_absolute_difference_as_percent_of_the_mean_size": 12.6, "mean_absolute_difference_in_changes_between_members_as_percent_of_their_mean_size": 35.5}, "HSE06 against r²SCAN+rVV10": {"on_each_member's_sign": {"agree": 4, "disagree": 0}, "on_each_pair's_order": {"agree": 3, "disagree": 0, "too_close_to_tell": 3}, "mean_difference": 0.867, "mean_absolute_difference_as_percent_of_the_mean_size": 39.0, "mean_absolute_difference_in_changes_between_members_as_percent_of_their_mean_size": 37.1}}}, {"quantity": "the barrier to uniform reversal by the layered hexagonal structure, in meV per formula unit", "methods_and_checks": ["DFT, from structures that the learned potential PET-MAD proposed. Each semilocal functional has its own relaxations, and any other method is a single point on those of r²SCAN+rVV10. A film is a bulk cell, strained from its own composition's stress-free wurtzite phase. A barrier is its top over the starting state, so it leaves out the larger climb from any lower structure on the way. Barriers have no measured values. The nearest checks against measurements follow, for r²SCAN+rVV10. The steepest slope of a uniform reversal's energy against its polarisation, in stress-free cells, against alloy films' coercive fields: 4.0 times as large on 9 values (mark 50%). This missed our marks. In clamped AlScN it's 6 times. Films switch by nuclei and moving walls. That slope's relative changes, against those of coercive fields: the changes are 39% off; 12 of 14 go the right way. This met our marks."], "members": [{"member": "Ti", "r²SCAN+rVV10": 456.0, "r²SCAN": 454.4, "PBEsol": 432.1, "LDA": 450.8, "HSE06": 461.2}, {"member": "Zr", "r²SCAN+rVV10": 434.2, "r²SCAN": 430.6, "PBEsol": 412.2, "LDA": 431.5, "HSE06": 435.3}, {"member": "Hf", "r²SCAN+rVV10": 439.3, "r²SCAN": 436.0, "PBEsol": 417.7, "LDA": 437.2, "HSE06": 443.1}, {"member": "Si", "r²SCAN+rVV10": 543.8, "r²SCAN": 538.9, "PBEsol": 515.7, "LDA": 537.8, "HSE06": 547.6}], "agreement": {"margin": 2.0, "all methods": {"on_each_member's_sign": {"agree": 4, "disagree": 0}, "on_each_pair's_order": {"agree": 6, "disagree": 0}}, "r²SCAN against r²SCAN+rVV10": {"on_each_member's_sign": {"agree": 4, "disagree": 0}, "on_each_pair's_order": {"agree": 6, "disagree": 0}, "mean_difference": -3.35, "mean_absolute_difference_as_percent_of_the_mean_size": 0.7, "mean_absolute_difference_in_changes_between_members_as_percent_of_their_mean_size": 3.0}, "PBEsol against r²SCAN+rVV10": {"on_each_member's_sign": {"agree": 4, "disagree": 0}, "on_each_pair's_order": {"agree": 6, "disagree": 0}, "mean_difference": -23.9, "mean_absolute_difference_as_percent_of_the_mean_size": 5.1, "mean_absolute_difference_in_changes_between_members_as_percent_of_their_mean_size": 6.2}, "LDA against r²SCAN+rVV10": {"on_each_member's_sign": {"agree": 4, "disagree": 0}, "on_each_pair's_order": {"agree": 6, "disagree": 0}, "mean_difference": -4.0, "mean_absolute_difference_as_percent_of_the_mean_size": 0.9, "mean_absolute_difference_in_changes_between_members_as_percent_of_their_mean_size": 4.1}, "HSE06 against r²SCAN+rVV10": {"on_each_member's_sign": {"agree": 4, "disagree": 0}, "on_each_pair's_order": {"agree": 6, "disagree": 0}, "mean_difference": 3.48, "mean_absolute_difference_as_percent_of_the_mean_size": 0.7, "mean_absolute_difference_in_changes_between_members_as_percent_of_their_mean_size": 3.6}}}, {"quantity": "the barrier on the lowest free path found, in meV per formula unit", "methods_and_checks": ["DFT, from structures that the learned potential PET-MAD proposed. Each semilocal functional has its own relaxations, and any other method is a single point on those of r²SCAN+rVV10. A film is a bulk cell, strained from its own composition's stress-free wurtzite phase. A barrier is its top over the starting state, so it leaves out the larger climb from any lower structure on the way. On a free path the rows of atoms needn't reverse in step, so its barrier depends on the cell's size. The main method is r²SCAN+rVV10. The other methods have only the saddle that is highest in the main one. Barriers have no measured values. The nearest checks against measurements follow, for r²SCAN+rVV10. The steepest slope of a uniform reversal's energy against its polarisation, in stress-free cells, against alloy films' coercive fields: 4.0 times as large on 9 values (mark 50%). This missed our marks. In clamped AlScN it's 6 times. Films switch by nuclei and moving walls. That slope's relative changes, against those of coercive fields: the changes are 39% off; 12 of 14 go the right way. This met our marks."], "members": [{"member": "Ti", "r²SCAN+rVV10": 103.8, "r²SCAN": 98.2, "PBEsol": 96.9, "LDA": 103.3, "HSE06": 95.9}, {"member": "Zr", "r²SCAN+rVV10": 103.7, "r²SCAN": 97.8, "PBEsol": 97.0, "LDA": 103.7, "HSE06": 95.1}, {"member": "Hf", "r²SCAN+rVV10": 103.7, "r²SCAN": 97.8, "PBEsol": 97.0, "LDA": 103.7, "HSE06": 95.3}, {"member": "Si", "r²SCAN+rVV10": 107.5, "r²SCAN": 101.8, "PBEsol": 101.1, "LDA": 107.8, "HSE06": 99.5}], "agreement": {"margin": 2.0, "all methods": {"on_each_member's_sign": {"agree": 4, "disagree": 0}, "on_each_pair's_order": {"agree": 3, "disagree": 0, "too_close_to_tell": 3}}, "r²SCAN against r²SCAN+rVV10": {"on_each_member's_sign": {"agree": 4, "disagree": 0}, "on_each_pair's_order": {"agree": 3, "disagree": 0, "too_close_to_tell": 3}, "mean_difference": -5.78, "mean_absolute_difference_as_percent_of_the_mean_size": 5.5, "mean_absolute_difference_in_changes_between_members_as_percent_of_their_mean_size": null}, "PBEsol against r²SCAN+rVV10": {"on_each_member's_sign": {"agree": 4, "disagree": 0}, "on_each_pair's_order": {"agree": 3, "disagree": 0, "too_close_to_tell": 3}, "mean_difference": -6.68, "mean_absolute_difference_as_percent_of_the_mean_size": 6.4, "mean_absolute_difference_in_changes_between_members_as_percent_of_their_mean_size": null}, "LDA against r²SCAN+rVV10": {"on_each_member's_sign": {"agree": 4, "disagree": 0}, "on_each_pair's_order": {"agree": 3, "disagree": 0, "too_close_to_tell": 3}, "mean_difference": -0.05, "mean_absolute_difference_as_percent_of_the_mean_size": 0.2, "mean_absolute_difference_in_changes_between_members_as_percent_of_their_mean_size": null}, "HSE06 against r²SCAN+rVV10": {"on_each_member's_sign": {"agree": 4, "disagree": 0}, "on_each_pair's_order": {"agree": 3, "disagree": 0, "too_close_to_tell": 3}, "mean_difference": -8.23, "mean_absolute_difference_as_percent_of_the_mean_size": 7.9, "mean_absolute_difference_in_changes_between_members_as_percent_of_their_mean_size": null}}}, {"quantity": "the polarisation that reverses by the layered hexagonal structure, in μC/cm²", "methods_and_checks": ["DFT, from structures that the learned potential PET-MAD proposed. Each semilocal functional has its own relaxations, and any other method is a single point on those of r²SCAN+rVV10. A film is a bulk cell, strained from its own composition's stress-free wurtzite phase. The nearest checks against measurements follow, for r²SCAN+rVV10. The polarisation, against the remanent one of AlScN, AlBN, AlYN, AlGdN, GaScN and ZnMgO films: 7% off on 15 values (mark 10%); the changes are 37% off; 6 of 6 go the right way. This met our marks."], "members": [{"member": "Ti", "r²SCAN+rVV10": 130.9, "r²SCAN": 130.4, "PBEsol": 130.6, "LDA": 133.2}, {"member": "Zr", "r²SCAN+rVV10": 126.0, "r²SCAN": 125.5, "PBEsol": 125.7, "LDA": 128.1}, {"member": "Hf", "r²SCAN+rVV10": 126.7, "r²SCAN": 126.2, "PBEsol": 126.4, "LDA": 128.9}, {"member": "Si", "r²SCAN+rVV10": 134.9, "r²SCAN": 134.3, "PBEsol": 134.5, "LDA": 137.2}], "agreement": {"margin": 0.3, "all methods": {"on_each_member's_sign": {"agree": 4, "disagree": 0}, "on_each_pair's_order": {"agree": 6, "disagree": 0}}, "r²SCAN against r²SCAN+rVV10": {"on_each_member's_sign": {"agree": 4, "disagree": 0}, "on_each_pair's_order": {"agree": 6, "disagree": 0}, "mean_difference": -0.525, "mean_absolute_difference_as_percent_of_the_mean_size": 0.4, "mean_absolute_difference_in_changes_between_members_as_percent_of_their_mean_size": 1.0}, "PBEsol against r²SCAN+rVV10": {"on_each_member's_sign": {"agree": 4, "disagree": 0}, "on_each_pair's_order": {"agree": 6, "disagree": 0}, "mean_difference": -0.325, "mean_absolute_difference_as_percent_of_the_mean_size": 0.3, "mean_absolute_difference_in_changes_between_members_as_percent_of_their_mean_size": 1.0}, "LDA against r²SCAN+rVV10": {"on_each_member's_sign": {"agree": 4, "disagree": 0}, "on_each_pair's_order": {"agree": 6, "disagree": 0}, "mean_difference": 2.22, "mean_absolute_difference_as_percent_of_the_mean_size": 1.7, "mean_absolute_difference_in_changes_between_members_as_percent_of_their_mean_size": 2.3}}}]}